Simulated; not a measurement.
{"formula": "RhSnBi", "space_group": "F-43m", "property": "plasma frequency and Fermi velocity", "method": {"name": "r²SCAN", "program": "The DFT code and BoltzTraP2 26.3.1", "known_error": "In our tests on 28 metals, its plasma frequencies missed the measured ones by 13% in the median and were mostly too high, most of all in the magnets Fe and FeSn, at 1.7 and 2.6 times the measured."}, "notes": ["BoltzTraP2 interpolated the bands from 104 irreducible k-points. The sums over the Fermi surface are at 300 K, without spin–orbit coupling. The plasma frequency is Drude's, unscreened. All electrons are taken to have one mean free path λ, which isn't calculated. Correlations that make electrons heavier are left out."], "structure": {"cell": {"a": 6.53}, "sites": [["Rh", "4a", 0, 0, 0], ["Sn", "4c", 0.25, 0.25, 0.25], ["Bi", "4d", 0.75, 0.75, 0.75]], "relaxed_in": "r²SCAN", "starting_structure": "a calculated one from the Alexandria database"}, "values": {"plasma_frequency_eV": 5.41, "rms_fermi_velocity_1e5_m_per_s": 6.7, "resistivity_times_mean_free_path_1e-16_ohm_m2": 12.0}, "ground_state": {"method": "r²SCAN", "program": "dft", "energy_above_hull_meV_per_atom": 122, "magnetic_order": "none"}, "notes_on_the_results": {"notes": ["On their own k-mesh, these sums have 0.58 states per eV and atom at the Fermi level.", "The remaining notes are on the crystal's structure and ground state.", "Spin–orbit coupling takes the ground state's density of states at the Fermi level from 0.58 to 0.45 per eV per atom."]}, "run_times": {"this_property": ["r²SCAN single point with band energies, 3 runs (3 atoms, 9×9×9 k-mesh): from 10 s (bands at 45 k-points) to 29 s (bands at 320 k-points) on 4 vCPUs (Intel Xeon), summing to 52 s.", "BoltzTraP2, band interpolation and Boltzmann transport, 2 runs (3 atoms, 3 bands): 8 s (45 irreducible k-points) and 9 s (104 irreducible k-points) on 4 vCPUs (AMD EPYC).", "Together these used 4.6 vCPU-minutes."]}}